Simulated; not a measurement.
{"property": "segregation of a dopant, solute or vacancy to a planar fault", "host": "Rh", "host_structure": "fcc", "fault": "intrinsic stacking fault on (1 1 1)", "guest": "V on a site of Rh", "series": ["Guests on sites of Rh at the intrinsic stacking fault on (1 1 1) in fcc Rh"], "definition": "A segregation energy is that of the cell with the guest at a site, less that with it at the reference, 12.1 Å from the fault's middle. A negative one means that the fault binds the guest.", "method": "r²SCAN, with plane waves and PAW, in a fixed periodic cell of 132 sites, in which the faults lie 24 Å apart and the guest 9.3 Å from its images. The learned potential PET-MAD, which knows no charge, relaxed 15 starts, with the guest or its neighbours pushed off each site. r²SCAN relaxed every atom, from each ideal site, keeping each start's symmetry. The plane waves faded out smoothly about a cutoff of 450 eV, with Gaussian smearing of 0.2 eV, and energies are taken to zero width. It was relaxed on 4×4×1 k-points, and its energy is on 7×7×2. The DFT code's search for lower electronic states ran on each final structure, on the coarser mesh, and included magnetic ones. PBEsol and RPBE repeated the main sites as single points on r²SCAN's structures, at 360 and 360 eV. The structures were scaled by 0.995 for PBEsol and 1.014 for RPBE, which brings the pure host to that functional's own volume. There is no spin–orbit coupling, and no vibration or temperature. Neighbours are listed out to 3.28 Å, or to 1.22 times the nearest one's distance if that is more.", "known_errors": "No segregation energy has been checked directly. The changes that they imply in an intrinsic fault's energy missed their check against four measured alloys of Cu and Ag, with 5 to 10% of solute: all fell, as measured, but the median error was 75% (8 mJ/m²), and the three of Cu fell too far. Wider or longer cells, or denser k-meshes, moved the energies of ten substitutional solutes in nonmagnetic elemental metals by 0.005 eV (5%) on average, and at most by 0.02. Larger cells weren't tried in compounds. A search with three times the starts and no symmetry changed one of 13 cases drawn at random, none of them an interstitial, by over 0.01 eV. That was Ni in TiN, by 0.06, which can leave its site in several directions. A metal's expansion is an estimate, corrected by the finer mesh's stress and a guessed stiffness, and can differ by 0.05 Å from its relaxed structure's.", "segregation_energy_on_the_site_nearest_the_fault's_middle_eV": {"r2SCAN": -0.161, "PBEsol": -0.165, "RPBE": -0.142}, "agreement": "The methods agree on the sign. They span 0.023, or 15% of their mean size.", "sites": [{"height_ang": -1.11, "segregation_energy_eV": {"r2SCAN": -0.161, "PBEsol": -0.165, "RPBE": -0.142}, "r2SCAN": {"without_the_guest": {"stacking": "hexagonal", "neighbours_ang": "9 Rh at 2.687, 3 Rh at 2.702", "bader_charge_e": -0.01}, "neighbours_ang": "3 Rh at 2.632, 6 Rh at 2.658, 3 Rh at 2.664", "move_off_the_site_ang": 0.04, "bader_charge_e": 1.29, "segregation_on_the_coarser_mesh_eV": -0.239}}, {"height_ang": -3.3, "segregation_energy_eV": {"r2SCAN": -0.135, "PBEsol": -0.118, "RPBE": -0.111}, "r2SCAN": {"without_the_guest": {"stacking": "cubic", "neighbours_ang": "6 Rh at 2.684, 6 Rh at 2.688", "bader_charge_e": 0.01}, "neighbours_ang": "3 Rh at 2.620, 6 Rh at 2.647, 3 Rh at 2.691", "move_off_the_site_ang": 0.05, "bader_charge_e": 1.3, "segregation_on_the_coarser_mesh_eV": -0.158}}, {"height_ang": -5.49, "segregation_energy_eV": {"r2SCAN": 0.006}, "r2SCAN": {"without_the_guest": {"stacking": "cubic", "neighbours_ang": "3 Rh at 2.683, 9 Rh at 2.688", "bader_charge_e": 0.0}, "neighbours_ang": "9 Rh at 2.649, 3 Rh at 2.656", "move_off_the_site_ang": 0.0, "bader_charge_e": 1.3, "segregation_on_the_coarser_mesh_eV": 0.017}}, {"height_ang": -9.88, "segregation_energy_eV": {"r2SCAN": 0.002}, "r2SCAN": {"without_the_guest": {"stacking": "cubic", "neighbours_ang": "12 Rh at 2.688", "bader_charge_e": 0.0}, "neighbours_ang": "9 Rh at 2.650, 3 Rh at 2.655", "move_off_the_site_ang": 0.0, "bader_charge_e": 1.3, "segregation_on_the_coarser_mesh_eV": 0.006}}, {"height_ang": 12.07, "role": "the reference", "stands_at_eV": 0.0, "r2SCAN": {"without_the_guest": {"stacking": "cubic", "neighbours_ang": "12 Rh at 2.688", "bader_charge_e": 0.0}, "neighbours_ang": "12 Rh at 2.651", "move_off_the_site_ang": 0.0, "bader_charge_e": 1.3}}], "change_in_the_fault's_energy_for_each_percent_of_those_sites_mJ_per_m2": {"about": "It's an estimate for dilute guests spread at random, with no segregation. One part sums the energies on the 6 atomic planes of Rh nearest the fault, and is uncertain by about 0.8, from the reference alone. The other is from the fault's own stress, as each per cent changes the lattice by −0.025%, taken as alike along all axes.", "r2SCAN": -14.5, "its_parts": {"from_the_sites": -14.8, "from_the_lattice": 0.4}}, "relaxation_volume_at_the_reference_from_the_cell's_pressure_r2SCAN_ang3": -1.0, "clean_fault_r2SCAN": {"energy_mJ_per_m2": 248, "expansion_along_the_normal_ang": 0.0, "volume_for_each_site_ang3": 13.73}, "perfect_crystal_r2SCAN": {"space_group": "Fm-3m (225)", "unstrained_cell_to_which_the_indices_refer": {"a_ang": 3.801, "b_ang": 3.801, "c_ang": 3.801, "alpha": 90.0, "beta": 90.0, "gamma": 90.0}, "bulk_modulus_at_fixed_shape_and_sites_GPa": 281}, "structures_r2SCAN": {"about": "The atoms are those nearest the guest, in Å from it, with z along the fault's normal.", "cell_ang": [[8.063, -4.655, 0.0], [0.0, 9.311, 0.0], [0.0, 0.0, 24.144]], "at_a_height_of_-1.11_ang": ["V 0.000 0.000 0.000", "Rh 1.338 0.773 2.130", "Rh 0.000 -1.545 2.130", "Rh -1.338 0.773 2.130", "Rh 1.324 2.305 -0.035", "Rh 2.658 -0.006 -0.035", "Rh -1.334 -2.299 -0.035", "Rh 1.334 -2.299 -0.035", "Rh -2.658 -0.006 -0.035", "Rh -1.324 2.305 -0.035", "Rh 1.322 0.763 -2.183", "Rh 0.000 -1.527 -2.183", "Rh -1.322 0.763 -2.183", "Rh -2.693 -1.555 2.175", "Rh 2.693 -1.555 2.175", "Rh 0.000 3.110 2.175", "Rh -2.690 -1.553 -2.222", "Rh 2.690 -1.553 -2.222", "Rh 0.000 3.106 -2.222", "Rh 0.000 0.000 4.349", "Rh 2.684 3.101 2.169", "Rh 4.028 0.774 2.169", "Rh -1.343 -3.875 2.169", "Rh 1.343 -3.875 2.169", "Rh -4.028 0.774 2.169", "Rh -2.684 3.101 2.169", "Rh 4.031 2.327 -0.035", "Rh 0.000 -4.655 -0.035", "Rh -4.031 2.327 -0.035", "Rh 2.686 3.099 -2.219"], "at_the_reference": ["V 0.000 0.000 0.000", "Rh 1.325 2.295 0.000", "Rh 2.649 0.000 0.000", "Rh -1.325 -2.295 0.000", "Rh 1.325 -2.295 0.000", "Rh -2.649 0.000 0.000", "Rh -1.325 2.295 0.000", "Rh 1.326 0.766 -2.167", "Rh -1.326 -0.766 2.167", "Rh 1.326 -0.766 2.167", "Rh 0.000 -1.531 -2.167", "Rh 0.000 1.531 2.167", "Rh -1.326 0.766 -2.167", "Rh 2.690 1.553 2.190", "Rh -2.690 -1.553 -2.190", "Rh 0.000 -3.106 2.190", "Rh 2.690 -1.553 -2.190", "Rh -2.690 1.553 2.190", "Rh 0.000 3.106 -2.190", "Rh 1.341 0.774 4.381", "Rh -1.341 -0.774 -4.381", "Rh 0.000 -1.549 4.381", "Rh 1.341 -0.774 -4.381", "Rh -1.341 0.774 4.381", "Rh 0.000 1.549 -4.381", "Rh -4.029 -0.778 2.190", "Rh 2.688 3.100 -2.190", "Rh -2.688 -3.100 2.190", "Rh 4.029 0.778 -2.190", "Rh -1.341 -3.878 -2.190"]}, "run_times": ["r²SCAN relaxation of the perfect crystal, in the DFT code (1 atoms): 13 s on 8 vCPUs (AMD EPYC).", "r²SCAN relaxation of a fault, with single points of it and of the perfect crystal, in the DFT code (11 atoms): 267 s on 16 vCPUs (AMD EPYC).", "a search of a guest's sites and forms on the learned potential PET-MAD (132 atoms): 62 s on 16 vCPUs (AMD EPYC).", "r²SCAN runs of the wide cell without a guest, in the DFT code, 2 runs (132 atoms): 105 to 260 s each on 16 vCPUs (AMD EPYC).", "r²SCAN relaxation and single point of a guest at one site, in the DFT code, 6 runs (132 atoms): 1,029 to 2,468 s each on 16 vCPUs (AMD EPYC, Intel Xeon).", "PBEsol search for the perfect crystal's volume, in the DFT code (1 atoms): 7 s on 8 vCPUs (AMD EPYC).", "PBEsol single points on r²SCAN's structures, in the DFT code, 3 runs (132 atoms): 544 to 785 s each on 16 vCPUs (AMD EPYC).", "RPBE search for the perfect crystal's volume, in the DFT code (1 atoms): 8 s on 8 vCPUs (AMD EPYC).", "RPBE single points on r²SCAN's structures, in the DFT code, 3 runs (132 atoms): 482 to 1,427 s each on 16 vCPUs (AMD EPYC, Intel Xeon)."]}